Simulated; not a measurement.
{"formula": "Y2GeS", "space_group": "I4_1/amd", "property": "relaxed structure and formation energy", "method": {"name": "r²SCAN", "program": "dft", "known_error": "On compounds other than oxides and halides in our tests, it missed measured formation enthalpies by 0.06 eV per atom and volumes by 1.6% on average. Its competing phases and elements may have used any of our builds. Put on one zero, their energies agreed within 0.13 meV per atom in nine of ten, but about one magnetic run in fifty ended in another state."}, "notes": ["A learned potential took the relaxation's first steps, and DFT finished it. No distortion of lower symmetry was looked for, except any that an order of spins or orbitals brings, so the crystal may be unstable against one.", "The hull is built from a list of measured and predicted phases of these elements, in the same method. Most of those were relaxed by a learned potential and then loosely by DFT, which in a few left the potential's cell as it was.", "In our tests the cohesive energies of 22 transition metals missed by 0.4 eV per atom on average, and a compound carries its elements' errors in proportion.", "The states at the Fermi level are averaged over about 0.1 eV.", "The formation energy is relative to hcp Y (ferromagnetic in r²SCAN, unlike the real metal; the moments lower that metal by about 40 meV per Y atom), diamond Ge and orthorhombic S₈.", "Our list of phases has no other structure of this formula, so none was compared."], "values": {"formation_energy_eV_per_atom": -1.729, "energy_above_hull_meV_per_atom": 0, "cohesive_energy_eV_per_atom": 5.5, "band_gap_eV": 0.0, "states_at_fermi_level_per_eV_per_atom": 0.14, "unenhanced_sommerfeld_coefficient_mJ_per_K2_per_mol_of_atoms": 0.32, "density_g_per_cm3": 4.99, "volume_Å3_per_atom": 23.49, "magnetic_order": "none", "dimensions_of_bonding": 3, "is_polar": false, "nearest_neighbours_Å": {"Y–Ge": 2.86, "Y–S": 2.86}, "neighbours": {"Y": "3 Ge (2 at 2.86 and 1 at 2.87 Å) and 3 S (2 at 2.86 and 1 at 2.87 Å)", "Ge": "6 Y (4 at 2.86 and 2 at 2.87 Å) [octahedron]", "S": "6 Y (4 at 2.86 and 2 at 2.87 Å) [SY₆ octahedron]"}, "lowest_mixture_of_other_formulas": [{"formula": "Y3GeS2", "space_group": "Immm", "share_of_atoms": 0.75, "formation_energy_eV_per_atom": -1.944, "structure_is_by_analogy": true}, {"formula": "YGe", "space_group": "Cmcm", "share_of_atoms": 0.25, "formation_energy_eV_per_atom": -0.977, "structure_is_from": "the Materials Project"}], "energy_above_that_mixture_meV_per_atom": -26}, "structure": {"origin_choice": 2, "cell": {"a": 5.723, "c": 11.478}, "sites": [["Y", "8e", 0, 0.25, 0.125], ["Ge", "4a", 0, 0.75, 0.125], ["S", "4b", 0, 0.25, 0.375]], "relaxed_in": "r²SCAN", "before_relaxation": {"source": "a calculated one from the Alexandria database", "space_group": "I4_1/amd", "origin_choice": 2, "cell": {"a": 5.728, "c": 11.461}, "sites": [["Y", "8e", 0, 0.25, 0.1267], ["Ge", "4a", 0, 0.75, 0.125], ["S", "4b", 0, 0.25, 0.375]]}}, "notes_on_the_results": {"notes": ["Through its 3 S, Y shares edges with 2 Y, and corners with 11 Y (Y–S–Y 90 to 180°). That count leaves out Ge.", "The relaxed crystal is itself among the listed phases, one from Alexandria.", "No lower state came from starting with parallel spins.", "It has no gap, as the valence and conduction bands overlap, by at least 0.58 eV."]}, "run_times": {"relaxation_and_ground_state": ["The learned potential PET-MAD, first guess at the structure, which DFT may not use (8 atoms): 16 s on 4 vCPUs (Intel Xeon).", "r²SCAN single point, 5 runs (8 atoms): from 6 s to 13 s (both of those: 200 k-points, spin-polarised, light settings) on 4 vCPUs (Intel Xeon), summing to 46 s.", "r²SCAN relaxation (8 atoms, 200 k-points, 5 steps): 13 s on 4 vCPUs (Intel Xeon Platinum 8488C).", "r²SCAN single point with band energies, 4 runs (8 atoms, 245 k-points): from 7 s (bands at 16 k-points) to 27 s (bands at 338 k-points) on 4 vCPUs, summing to 54 s.", "Together these used 8.6 vCPU-minutes."]}}